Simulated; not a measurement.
{"material": "amorphous Sb₁₈Te₇₆Se₆", "family": "selector and phase-change alloys", "design": {"base": "Te", "second": "Se", "second_percent": 6, "third": "Sb", "third_percent": 18, "fourth": null, "fourth_percent": 0}, "nominal_atomic_percent": {"Sb": 18.0, "Se": 6.0, "Te": 76.0}, "method": "One cell of this glass. A learned potential (a NEP) made a melt of about 100 atoms at 1400 K. The DFT code then cooled it on r²SCAN+rVV10's own forces, from 1200 to 300 K at 14 K/ps under 0.3 GPa, at Γ, with large-core PAW datasets, a cutoff of 300 eV, a smearing of 0.15 eV, steps of 10 fs and a loose convergence of the electrons. It then relaxed the atoms and the volume at 0 K, with its usual datasets. One cell's values scatter about the glass's. The load was chosen to bring six trial glasses near their measured densities when a learned potential cooled them. So fast a quench leaves more disorder than a real glass has, and the composition may really crystallise or unmix. The DFT code calculated the cells in r²SCAN+rVV10 at Γ, without spin. A cell counts as relaxed if no force is over 0.15 eV/Å. A learned potential proposes how the ions follow a strain or a field, and directions in which it slides are pinned. That can leave one cell's modulus a fifth too high. The moduli are Voigt's averages, an upper bound. Neighbours are counted within 0.4 Å of the sum of their covalent radii but not across four-membered rings, and their means are over the atoms. The mean bond length averages each kind of bond's median. The formation energy is from the elements' crystals, in the same build and at the same cutoff but on their own k-meshes, with no correction. The electrons' responses are plain r²SCAN's. ε∞ and the Born charges are by perturbation theory, on a shifted 2×2×2 mesh. The spectrum is the DFT code's, of independent electrons on a 2×2×2 mesh, with the empty bands raised by HSE06's shift. Tauc's line is fitted where α is 100,000 to 400,000 per cm. The index is at 1550 nm, from that spectrum alone. The index leaves out the defects' absorption, below the Tauc gap or under 0.25 eV in r²SCAN. From that cut up to the foot of the range of Tauc's fit, or to 0.2 eV above the cut if that is higher, ε₂ is capped by a curve of Tauc's form, (1 − cut/E)², which is scaled to meet the spectrum there, so that ε₂ falls to zero with no step. That shape is a choice. The cut, and the share of ε₂ that the cap keeps, are the whole glass's. A nearly gapless cell's index can be a fifth from the others'. In plain r²SCAN this cell's gap is 0.52 eV at Γ, but 0.37 eV on the spectrum's mesh, so a gap at Γ overstates its band gap.", "check_against_measurements": "None of these values has been checked against measurements.", "atoms_in_the_cell": {"Sb": 18, "Se": 6, "Te": 76}, "density_g_per_cm3": 5.674, "youngs_modulus_gpa": null, "mean_coordination": 2.38, "mean_bond_length_angstrom": 2.822, "formation_energy_ev_per_atom": 0.058, "static_dielectric_constant": 43.601, "refractive_index": 4.559, "tauc_gap_ev": 0.775, "bulk_modulus_gpa": null, "shear_modulus_gpa": null, "electronic_dielectric_constant": 18.007, "hse06_gap_between_levels_at_gamma_ev": 0.808, "failures": [], "structure_relaxed_by_dft": {"cubic_cell_side_angstrom": 15.352, "positions_angstrom": {"Sb": [[1.31, 1.613, 10.709], [8.723, 3.891, 8.347], [4.051, 10.312, 14.432], [5.466, 12.514, 8.375], [4.5, 0.837, 7.332], [11.883, 12.194, 7.874], [4.432, 5.495, 0.387], [11.123, 5.282, 3.241], [0.37, 0.682, 4.14], [4.139, 7.946, 8.339], [5.304, 0.142, 11.474], [4.842, 4.113, 10.054], [2.389, 2.103, 0.891], [13.701, 15.076, 7.344], [7.202, 3.932, 3.426], [6.944, 9.947, 1.813], [0.505, 11.134, 4.439], [14.146, 2.859, 14.109]], "Se": [[5.789, 12.137, 0.68], [8.48, 7.459, 2.217], [3.428, 14.1, 8.858], [6.152, 9.854, 12.943], [4.818, 2.963, 0.562], [11.981, 4.255, 13.823]], "Te": [[3.497, 5.809, 3.073], [10.715, 8.567, 12.687], [8.058, 12.663, 14.912], [3.896, 10.355, 9.951], [13.889, 11.567, 12.516], [6.308, 13.278, 4.313], [13.77, 14.033, 4.738], [10.374, 6.238, 8.297], [9.852, 13.61, 11.028], [3.302, 2.931, 12.21], [4.254, 11.734, 5.672], [1.837, 5.379, 14.626], [13.514, 5.275, 1.792], [3.578, 15.011, 1.981], [0.904, 13.713, 1.45], [0.583, 5.964, 10.809], [1.155, 10.828, 10.146], [7.679, 6.575, 4.621], [4.169, 6.724, 10.917], [4.472, 8.902, 2.888], [6.847, 13.132, 11.221], [0.879, 12.41, 7.768], [2.536, 3.486, 8.364], [12.905, 13.353, 10.667], [13.323, 6.527, 14.087], [15.337, 9.146, 14.64], [1.492, 7.516, 1.069], [13.246, 0.687, 12.552], [2.886, 14.916, 4.831], [14.525, 3.51, 10.839], [11.644, 9.696, 9.061], [9.437, 10.107, 10.734], [1.767, 3.529, 3.232], [13.649, 12.383, 0.915], [12.804, 5.14, 7.588], [5.31, 3.406, 5.612], [11.438, 2.599, 3.92], [13.442, 7.285, 11.384], [12.81, 7.188, 5.638], [9.843, 2.133, 0.276], [11.786, 10.703, 14.084], [12.084, 14.77, 1.078], [6.871, 8.187, 9.211], [1.693, 8.725, 5.407], [6.882, 14.691, 6.679], [14.997, 2.078, 6.515], [1.691, 5.487, 6.643], [14.143, 10.642, 7.043], [3.999, 14.718, 14.225], [2.324, 11.317, 2.131], [14.828, 6.934, 3.775], [6.967, 3.958, 12.749], [7.703, 0.837, 1.519], [9.773, 1.077, 11.288], [10.831, 8.78, 2.537], [9.264, 4.759, 1.023], [5.851, 9.44, 5.423], [7.883, 10.237, 7.595], [6.291, 5.451, 7.33], [13.736, 10.042, 2.687], [2.724, 12.479, 13.264], [9.549, 12.351, 1.853], [8.958, 14.744, 3.438], [13.766, 1.584, 1.361], [7.186, 1.254, 13.318], [11.296, 2.099, 9.075], [0.592, 0.078, 13.024], [0.836, 7.622, 8.283], [7.108, 8.373, 14.796], [1.942, 8.98, 12.682], [10.377, 12.066, 5.298], [9.775, 9.401, 5.161], [9.041, 4.804, 11.074], [10.894, 0.285, 7.077], [8.974, 2.593, 5.199], [6.675, 1.401, 9.199]]}}, "notes_on_the_results": {"why_null": "Values of youngs_modulus_gpa, bulk_modulus_gpa and shear_modulus_gpa that aren't known to be sound are left out."}, "run_times": ["melt and quench on a learned NEP in LAMMPS, and an anneal on PET-MAD-S 1.6, of which only 4 hot melts are used here, 6 runs (100 atoms): 872 to 1,416 s each on 4 vCPUs (AMD EPYC).", "r²SCAN+rVV10 dynamics in the DFT code, for one of a quench's four stages, 16 runs (100 atoms): 185 to 253 s each on one H100.", "r²SCAN+rVV10 relaxation, 4 runs (100 atoms): 137 to 429 s each on 8 vCPUs (Intel Xeon).", "r²SCAN optical spectrum and HSE06 levels in the DFT code, 4 runs (100 atoms): 160 to 204 s each on 16 vCPUs (AMD EPYC).", "r²SCAN+rVV10 elastic constants in the DFT code, with the ions' moves proposed by the learned potential PET-MAD-S 1.6, 4 runs (100 atoms): 243 to 513 s each on 16 vCPUs (AMD EPYC, Intel Xeon).", "r²SCAN response to a field in the DFT code, 4 runs (100 atoms): 28 to 39 s each on one H100.", "r²SCAN+rVV10 force constants in the DFT code, along moves proposed by the learned potential PET-MAD-S 1.6, 4 runs (100 atoms): 146 to 223 s each on 16 vCPUs (AMD EPYC)."]}